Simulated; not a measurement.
{"formula": "K2LiAlP2", "space_group": "Ibam", "property": "self-trapping of a carrier as a small polaron", "of": {"carrier": "hole"}, "method": {"name": "r²SCAN supercell at one k-point, searched from several distortions in PBEsol, with the carrier's self-interaction avoided by taking its energy from an orbital of the distorted, neutral cell and its forces from a run with a twentieth of it", "program": "VASP 6.6.1, with our DFT code for the permittivities", "known_error": "In 34 cases in oxides and halides, of which only three were free holes, it agreed with measurement on whether a carrier traps itself."}, "notes": ["A starting distortion around a single atom was calculated for P, and for no other element.", "The remaining notes are on the crystal's structure and ground state.", "The gap in r²SCAN is typically 20 to 30% too narrow, by our tests."], "values": {"trapping_energy_eV": 0.0}, "structure": {"cell": {"a": 6.145, "b": 14.741, "c": 6.092}, "sites": [["K", "8j", 0.2265, 0.1741, 0], ["Li", "4a", 0, 0, 0.25], ["Al", "4b", 0.5, 0, 0.25], ["P", "8j", 0.2207, 0.4114, 0]], "relaxed_in": "r²SCAN", "starting_structure": "a calculated one from the Materials Project"}, "ground_state": {"method": "r²SCAN", "program": "our DFT code", "energy_above_hull_meV_per_atom": 0, "magnetic_order": "none"}, "notes_on_the_results": {"notes": ["The supercell has 60 atoms, and its images lie 12.1 Å apart. In that cell, at one mean-value k-point, away from Γ, VASP relaxed one starting distortion with PBEsol, in which it never bound the hole, and then that one with r²SCAN. In r²SCAN, at that k-point, the undistorted cell's highest filled orbital is 81% on P and 14% on K, counting only what lies within spheres about the atoms.", "No self-trapped hole was found. From the likeliest starting structure it spread too far to count as localised in both functionals, even when the forces that it exerts on the atoms were artificially increased. So the trapping energy is given as 0. A large polaron, wider than the cell, isn't ruled out."]}, "run_times": {"this_property": ["Our DFT code, r²SCAN single point (12 atoms, 32 k-points): 4 s on 4 vCPUs (AMD EPYC).", "Our DFT code, r²SCAN DFPT Γ-point phonons, permittivity and Born charges with their ground state (12 atoms, 64 k-points, further k-points of its own for the field's response): 33 s on 4 vCPUs (AMD EPYC).", "pydefect, finite-size charge corrections, 2 runs: 4 s each on 4 vCPUs (AMD EPYC)."]}}